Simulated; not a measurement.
{"property": "core-level binding energies and their shifts (XPS)", "surface": "bare amorphous HfO₂", "species": "EtOH (ethanol), adsorbed whole. Its O is bonded to 1 Hf of the surface. It donates 1 hydrogen bond.", "structure_from": "r²SCAN+rVV10 in our DFT code relaxed it, after a search with a learned potential. It's the lowest structure found in which the adsorbate stays whole, but the search also met a lower product of a reaction. In that functional it lies at -2.00 eV from the clean slab and the free adsorbate.", "series": ["Core levels after adsorption of water and the alcohols, ROH, on bare amorphous HfO₂, changing the group R", "Core levels after adsorption of EtOH on bare HfO₂, changing its form and face", "Core levels after adsorption of EtOH on amorphous HfO₂, changing how the surface is ended"], "slab": "The slab was cut from a glass that the learned potential PET-MAD-S 1.6 quenched from the melt, and that r²SCAN+rVV10 relaxed to zero stress. Its lower part is held, and carries three split water molecules. That potential placed the water, and annealed the slab, and r²SCAN+rVV10 then chose among several forms. Here its cell has 60 O, 28 Hf, 12 H and 2 C in all, on 1.19 nm², which makes 0.84 of the added species per nm². This is one patch of 1.2 nm² of one glass, whose sites differ from each other and from other patches'.", "definition": "A binding energy is the energy that takes one electron out of that atom's core shell, with the other electrons relaxed and the nuclei held, as in the main line of an X-ray photoelectron spectrum (XPS). It counts from the clean face's vacuum level, with the substrate's own lines held where they are on the clean face, as spectra are aligned in practice. A measured spectrum counts from the sample's Fermi level, and so lies several eV lower, so it's the distances between the lines here, the substrate's included, that compare with one. A shift is this line less the other, so that a positive one is a higher binding energy. Its initial-state part is the change in the depth of the shell's Kohn–Sham level without a hole, and its final-state part is the rest, which is negative where the hole is better screened. Satellites, multiplets and vibrations are left out.", "method": "Plane-wave PAW DFT in VASP 6.6.1, in r²SCAN, HSE06 and PBEsol, all on that one structure, with a cutoff of 450 eV, real-space projectors, Gaussian smearing of 0.05 eV, the Γ point, and the Coulomb kernel cut off across the vacuum. The PAW files are O, Hf_sv_GW, H and C. Each energy is the difference of two self-consistent total energies, with and without the hole (ΔSCF). The hole is spherical and has no spin, and the rest of the core is frozen. The runs have no spin. The electron leaves the slab. Our own classical correction turns the thin slab, with a hole in every cell, into a thick solid with one hole. It treats the hole as a charge in a layered dielectric (after Komsa and Pasquarello, Phys. Rev. Lett. 110, 095505, 2013), whose permittivity is the slab's own answer to a field in r²SCAN. With a hole the bands' fillings are held, with few or no empty bands, so VASP's warnings of too few bands and of their order are expected. The energy is minimised until a step gains under 3 meV, or for at most 16 steps (twice, if those still gain over 30), in PBEsol from the ground state's orbitals, and then in each other functional from the last one's. That aims at the state which grows out of the ground state, though where the hole pulls an empty level down, electrons can drift into it. Charges are Bader's, from critic2, and count the hole's own. They're only a rough guide to a shift, since a hole makes its atom's basin swell, and the border between two atoms of one element moves easily. So a species' gain of Bader electrons overstates what the hole draws from the slab, most of all where its atom is bonded to the surface. A bond here is a distance within about 0.4 Å of the sum of two covalent radii.", "scale": "The calculation gives only differences, so each functional is made to match one measured line of each element, which no shift depends on: O 1s at 539.9 eV in H2O gas (as given by Ozaki et al., 2016); C 1s at 290.84 eV in CH4 gas (as given by Wang and Chong, 2025); Hf 4f7/2 at 14.2 eV from the Fermi level in hafnium (as given by the X-Ray Data Booklet), with HSE06 made to match r²SCAN on HfCl4 gas instead. ", "known_errors": "Our lab check was on OH, water and small molecules on oxides, half of them on TiO₂. r²SCAN missed 14 measured shifts between two lines of one element in one sample by 0.30 eV on average, or 11% of their mean size (HSE06 by 0.31 eV and PBEsol by 0.29 eV), and by 1.1 at most, and had the right sign in 14 of the 14 of 0.2 eV or more. It missed 4 distances between lines of unlike elements by 0.34 eV on average, or 0.16% (HSE06 by 0.26 eV and PBEsol by 0.53 eV), and by 0.5 at most. That met our own marks. It had no case like this one, with such a species on this sort of substrate, so these values' errors may be larger. A transition metal's own line in a compound is less sure: r²SCAN missed 6 measured shifts of Ti, Cr, Fe and Co between gases by 0.45 eV on average, or 18% (HSE06 by 0.30 eV). The scale of Hf is set in a metallic crystal, and carries over to other materials less well. On such scales r²SCAN's binding energies of gases were off from measurements by -0.1 to +0.1 eV for Sn, -1.2 to -0.3 eV for Ti, -1.1 to -0.3 eV for Cr, +0.3 to +0.4 eV for Fe and +0.2 to +0.9 eV for Co (at most 0.3%), and no other element was tested. A distance between such a line and another element's has that error too, and shifts between like compounds should be surer. On the molecules by which we chose the PAW files, r²SCAN's shifts differed on average from those of all-electron PySCF, whose whole core relaxes, by 0.03 eV for O (2%; 8 molecules; 0.05 eV in the final-state part alone), 0.05 eV for C (1%; 10 molecules; 0.03 eV in the final-state part alone) and 0.04 eV for Hf (2%; 3 molecules; 0.25 eV in the final-state part alone). In tests on a few insulators and semiconductors, a line moved by 0.03 eV on average and 0.16 at most with the holes twice as far apart, at the same coverage (21 holes, in PBEsol); by 0.03 eV on average and 0.10 at most with a thicker slab (9 holes, in PBEsol); by 0.01 eV on average and 0.08 at most with a finer k-mesh (15 holes, in PBEsol); by 0.03 eV on average and 0.13 at most with a cutoff of 600 eV and exact projectors (9 holes, in r²SCAN). Between our thin slabs of one compound, the distance of the substrate's own lines from each other varies by up to about 0.4 eV (0.7 in SrTiO₃). No shift of a surface species from a free molecule was checked against measurements, and such a one also has the error of the face's vacuum level. The lines are for this coverage, and include the field of the species in the other cells. In three PBEsol tests outside metals, a quarter of the coverage moved a line by 0.14 to 0.37 eV, or 14 to 27% of the species' change to the vacuum level. A line also depends on its structure: bonds 0.02 Å shorter moved one molecule's Hf 4f by 0.22 eV.", "substrate": {"about": "Its own lines are of a hole on one atom near the clean slab's middle, which is only 5 Å under its outermost atoms, moved by their initial-state shifts to the mean of that element's atoms there.", "binding_energy_eV": {"Hf 4f7/2": {"r²SCAN": 21.77, "HSE06": 21.77, "PBEsol": 21.44}, "O 1s": {"r²SCAN": 535.61, "HSE06": 535.62, "PBEsol": 535.77}}, "standard_deviation_of_those_atoms'_levels_in_r²SCAN_eV": {"Hf": 0.26, "O": 0.36}, "electronic_permittivity_in_the_slab's_middle_in_r²SCAN": 4.4, "change_of_the_vacuum_level_from_the_clean_face's_in_r²SCAN_eV": -0.5}, "lines": [{"line": "O 1s", "atom": "O1", "which_is": "O in EtOH, bonded to H and C, and to Hf of the surface", "atoms_like_it_with_itself": 1, "bond_lengths_ang": {"H": [1.08], "C": [1.45], "surface Hf": [2.14]}, "hydrogen_bonds": ["donated to O, 1.38 Å from the H"], "height_over_the_clean_face's_outermost_heavy_atom_ang": 0.1, "binding_energy_eV": {"r²SCAN": 537.87, "HSE06": 537.87, "PBEsol": 537.92}, "shifts": [{"from": "the substrate's own line", "eV": {"r²SCAN": 2.26, "HSE06": 2.25, "PBEsol": 2.15}, "initial-state_part_in_r²SCAN_eV": 1.22, "final-state_part_in_r²SCAN_eV": 1.04}, {"from": "free EtOH's O bonded to H and C", "eV": {"r²SCAN": -0.9, "HSE06": -0.89, "PBEsol": -0.91}, "initial-state_part_in_r²SCAN_eV": 1.39, "final-state_part_in_r²SCAN_eV": -2.29}], "in_r²SCAN": {"bader_charge_without_and_with_the_hole_e": [-1.26, -0.74], "species'_gain_of_bader_electrons_with_the_hole": 0.24, "correction_for_the_hole's_images_already_included_eV": 2.63}}, {"line": "C 1s", "atom": "C2", "which_is": "C in EtOH, bonded to 2 H, O and C", "atoms_like_it_with_itself": 1, "bond_lengths_ang": {"H": [1.09, 1.09], "O": [1.45], "C": [1.51]}, "height_over_the_clean_face's_outermost_heavy_atom_ang": 1.0, "binding_energy_eV": {"r²SCAN": 291.95, "HSE06": 292.01, "PBEsol": 291.89}, "shifts": [{"from": "free EtOH's C bonded to 2 H, O and C", "eV": {"r²SCAN": -0.39, "HSE06": -0.37, "PBEsol": -0.46}, "initial-state_part_in_r²SCAN_eV": 0.99, "final-state_part_in_r²SCAN_eV": -1.38}], "in_r²SCAN": {"bader_charge_without_and_with_the_hole_e": [0.46, -0.6], "species'_gain_of_bader_electrons_with_the_hole": 0.16, "correction_for_the_hole's_images_already_included_eV": 2.79}}, {"line": "C 1s", "atom": "C3", "which_is": "C in EtOH, bonded to 3 H and C", "atoms_like_it_with_itself": 1, "bond_lengths_ang": {"H": [1.09, 1.09, 1.1], "C": [1.51]}, "height_over_the_clean_face's_outermost_heavy_atom_ang": 0.9, "binding_energy_eV": {"r²SCAN": 290.6, "HSE06": 290.63, "PBEsol": 290.54}, "shifts": [{"from": "free EtOH's C bonded to 3 H and C", "eV": {"r²SCAN": -0.14, "HSE06": -0.12, "PBEsol": -0.22}, "initial-state_part_in_r²SCAN_eV": 1.16, "final-state_part_in_r²SCAN_eV": -1.3}], "in_r²SCAN": {"bader_charge_without_and_with_the_hole_e": [-0.01, -1.12], "species'_gain_of_bader_electrons_with_the_hole": 0.11, "correction_for_the_hole's_images_already_included_eV": 2.79}}, {"line": "Hf 4f7/2", "atom": "Hf4", "which_is": "surface Hf bonded to 5 O, and to O of the species", "atoms_like_it_with_itself": 1, "bond_lengths_ang": {"O": [1.97, 2.05, 2.12, 2.16, 2.18], "species O": [2.14]}, "height_over_the_clean_face's_outermost_heavy_atom_ang": -2.0, "binding_energy_eV": {"r²SCAN": 21.89, "HSE06": 21.89, "PBEsol": 21.54}, "shifts": [{"from": "the substrate's own line", "eV": {"r²SCAN": 0.12, "HSE06": 0.12, "PBEsol": 0.1}, "initial-state_part_in_r²SCAN_eV": 0.05, "final-state_part_in_r²SCAN_eV": 0.07}], "in_r²SCAN": {"bader_charge_without_and_with_the_hole_e": [2.61, 2.75], "correction_for_the_hole's_images_already_included_eV": 2.34}}], "agreement_of_the_functionals": {"shifts_whose_sign_they_agree_on": 4, "shifts_whose_sign_they_disagree_on": 0, "other_shifts_within_0.1_eV_of_zero_in_one_or_more": 1, "their_mean_span": "0.07 eV, or 9% of the shifts' mean size"}, "clean_face's_top_atoms'_binding_energies_in_r²SCAN_eV": ["O bonded to 3 Hf, 2.7 Å deep: 535.61", "Hf bonded to 5 O, 0.8 Å deep: 21.31", "Hf bonded to 5 O, 1.9 Å deep: 21.94", "O bonded to 2 Hf, 0.5 Å deep: 534.55", "O bonded to 2 Hf, 0.4 Å deep: 535.39", "Hf bonded to 6 O, 1.3 Å deep: 21.36", "Hf bonded to 6 O, 2.1 Å deep: 22.14", "Hf bonded to 7 O, 2.2 Å deep: 22.02", "O bonded to 4 Hf, 2.2 Å deep: 536.06"], "structure": {"about": "In Å, with z along the outward normal. The atoms with lines are numbered, and the rest of the species and the slab's nearest atoms follow.", "cell_ang": [[11.045, 0.0, 0.0], [-0.301, 10.819, 0.0], [0.0, 0.0, 24.0]], "atoms": ["O1 0.00 0.00 0.00", "C2 -0.76 -0.85 0.88", "C3 -2.23 -0.51 0.76", "Hf4 -0.35 0.27 -2.09", "H -2.60 -0.72 -0.25", "H -2.41 0.54 0.99", "H -2.81 -1.13 1.45", "H -0.41 -0.67 1.90", "H -0.56 -1.89 0.61", "H 1.07 -0.02 0.18", "O 2.43 -0.04 0.01", "O 1.55 0.06 -2.57", "O -0.68 -1.76 -2.17", "O -1.28 2.07 -1.48", "O -2.29 0.15 -3.03", "O -0.18 1.20 -4.05", "O 1.22 -3.06 -0.58", "Hf 2.77 -1.84 -0.94", "Hf 2.90 1.32 -1.43", "O 1.32 2.55 -1.58", "O -3.25 -3.33 -1.78", "Hf -2.51 -1.93 -3.23", "Hf -2.88 2.17 -2.68", "O -4.50 -1.31 -2.83", "Hf 1.78 1.00 -4.48", "O -1.21 -1.46 -4.87", "Hf -1.67 0.49 -5.32", "Hf 0.46 -3.59 -2.35"]}, "run_times": ["the ground state of a slab in VASP, in PBEsol and then r²SCAN and then HSE06, with its answer to a field (102 atoms): 1,454 s on 16 vCPUs (AMD EPYC).", "a core hole of a slab in VASP, in PBEsol and then r²SCAN and then HSE06, 4 runs (102 atoms): 967 to 1,691 s each on 16 vCPUs (AMD EPYC, Intel Xeon)."]}